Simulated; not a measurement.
{"formula": "Cr2TaSe6", "space_group": "C2/m", "property": "one free layer's structure and bands, and the energy to peel it off the crystal", "method": {"name": "r²SCAN+rVV10", "program": "dft", "known_error": "Layers with moments or a Hubbard U are all but untested against measurement, and in our tests of r²SCAN+rVV10 on others its exfoliation energies lay within the wide scatter of measurements for three crystals and 35% under the one measurement for a fourth, and of gapless layers only graphene has been compared, whose work function it put 0.3 eV too low."}, "notes": ["The layer's values leave out spin–orbit coupling.", "The free layer keeps the order of spins that it has within the crystal, and no other was tried.", "r²SCAN can give a metal moments that the real one lacks, so the layer's may be false, and so may the bands that it has with them.", "The shortest contact between the crystal's layers is Se–Se.", "The layer was relaxed with about 14 Å of vacuum between its images, keeping its symmetry, and wasn't tested for distortions or unstable vibrations. Its cell is converged to about 0.3% by its stress, with any steps made between relaxations in fixed cells.", "The space group and the ground state are the bulk crystal's, as are the sizes of the errors in the later notes, though their warnings about the method hold for the layer too.", "The remaining notes are on the crystal's structure and ground state.", "Without a U, r²SCAN+rVV10 can turn an insulating sulfide or selenide with moments into a metal, as r²SCAN did GaV₄S₈ in our tests, though most such metals had no gap in HSE06 either.", "r²SCAN+rVV10 can give a metal moments that are too large, or that the real one lacks, and can choose the wrong order."], "caution": "Some of these results are doubtful; see the notes after them.", "values": {"exfoliation_energy_meV_per_Å2": 20.7, "exfoliation_energy_meV_per_atom": 74, "exfoliation_energy_from_a_better_stacking_meV_per_Å2": 23.3, "layer_band_gap_eV": 0.0, "layer_states_at_fermi_level_per_eV_per_atom": 0.29, "layer_work_function_eV": 5.82, "layer_magnetic_order": "ferromagnetic", "layer_net_moment_μB_per_formula_unit": 5.43, "layer_thickness_between_outermost_nuclei_Å": 3.18, "layer_strain_when_freed_percent": {"least": -0.6, "greatest": -0.5}, "layer_spacing_in_the_crystal_Å": 6.18, "shortest_contact_between_layers_Å": 3.64}, "structure": {"free_layer": {"layer_group_in_its_standard_setting": "c2/m11", "cell": {"a": 3.51, "b": 9.204, "gamma": 100.99}, "columns": ["element", "x", "y", "height_Å", "moment_within_its_sphere_μB"], "atoms": [["Cr", 0.6653, 0.3306, -0.003, 2.75], ["Cr", 0.3347, 0.6694, 0.003, 2.75], ["Ta", 0.0, 0.0, 0.0, 0.13], ["Se", 0.5565, 0.113, -1.591, -0.05], ["Se", 0.8871, 0.7742, -1.538, -0.1], ["Se", 0.2231, 0.4462, -1.448, -0.16], ["Se", 0.7769, 0.5538, 1.448, -0.16], ["Se", 0.1129, 0.2258, 1.538, -0.1], ["Se", 0.4435, 0.887, 1.591, -0.05]], "relaxed_in": "r²SCAN+rVV10"}, "bulk_crystal": {"cell": {"a": 15.904, "b": 3.531, "c": 7.401, "beta": 107.54}, "sites": [["Cr", "4i", 0.3351, 0, 0.6712], ["Ta", "2a", 0, 0, 0], ["Se", "4i", 0.168, 0, 0.0879], ["Se", "4i", 0.1712, 0, 0.572], ["Se", "4i", 0.5015, 0, 0.747]], "relaxed_in": "r²SCAN+rVV10", "starting_structure": "a calculated one from the Alexandria database"}}, "ground_state": {"method": "r²SCAN+rVV10", "program": "dft", "energy_above_hull_meV_per_atom": 26, "magnetic_order": "ferromagnetic", "kind_of_order_is_decided_in_this_method": false}, "notes_on_the_results": {"notes": ["By an estimate from runs of rigid layers, the crystal would gain 2.6 meV/Å² by sliding its layers to another stacking.", "The remaining notes are on the crystal's structure and ground state.", "The magnetic order is undecided, since the lowest states are too close to rank with confidence."]}, "run_times": {"this_property": ["r²SCAN+rVV10 single point, 11 runs (9 atoms, spin-polarised): from 21 s (96 k-points, cell with vacuum) to 3.0 min (1,056 k-points) on 16 vCPUs, summing to 14 min.", "r²SCAN+rVV10 relaxation in a fixed cell, 5 runs (9 atoms, 96 k-points, spin-polarised, cell with vacuum): from 20 s (5 steps) to 36 s (4 steps) on 16 vCPUs, summing to 2.4 min.", "r²SCAN+rVV10 single point with band energies (9 atoms, 96 k-points, bands at 114 k-points, spin-polarised, cell with vacuum): 28 s on 16 vCPUs (Intel Xeon).", "Together these used 4.4 vCPU-hours."]}}